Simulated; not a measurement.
{"title": "Co-reactant's ligand exchange, on AlN(10-10), with one NH₂ on each top Al and one H on each top N: first AlH₃(NMe₃) binds at N–H and loses H as H₂; and in this step NH₃ replaces the grafted group's H with NH₂, releasing H₂", "sort": "co-reactant's ligand exchange", "process": "Steps of this sort occur in a co-reactant's half-cycle of atomic layer deposition. These molecules and this surface are one of many combinations that were calculated for comparison, and need not be a working process.", "equation": "N–AlH₂(NMe₃)* + NH₃ → N–AlH(NH₂)(NMe₃)* + H₂", "notation": "A star marks what is bound to the surface. The atoms before a grafted atom count the surface's hydrogens that its ligands have taken, and it may be bonded to more. NMe₃ is trimethylamine.", "surface": "AlN(10-10), with one NH₂ on each top Al and one H on each top N, carrying the product of N–H* + AlH₃(NMe₃) → N–AlH₂(NMe₃)* + H₂. Its Al atom is bonded to one N and two NH₂ of the face's own", "molecules": ["AlH₃(NMe₃), trihydrido(trimethylamine)aluminium", "NH₃, ammonia", "H₂, hydrogen"], "series": [{"series": "on several surfaces: first AlH₃(NMe₃) binds at X–H and loses H as H₂; and in this step NH₃ replaces the grafted group's H with NH₂, releasing H₂", "what_changes": "the surface", "here": "AlN(10-10), with one NH₂ on each top Al and one H on each top N"}, {"series": "on AlN(10-10), with one NH₂ on each top Al and one H on each top N: first a precursor of Al binds at N–H and loses H as H₂; and in this step NH₃ replaces the grafted group's H with NH₂, releasing H₂", "what_changes": "the rest of the precursor", "here": "AlH₃(NMe₃)"}], "method": {"slab": "The slab was cut from the bulk crystal, with 4 bilayers and the same ending on its back. That and the lowest 2 bilayers are held. The best arrangements from annealing with the learned potential PET-MAD-S were at most 0.01 eV lower in DFT. The cell has r²SCAN+rVV10's own lattice constants. For this record DFT relaxed all but the 72 held atoms of the slab's 159 (Al₄₉C₃H₄₆N₆₁), in a periodic cell of 10.56 by 9.95 Å at 118° (0.93 nm²) that is 32.5 Å high. Any DFT that went into making the slab beforehand, as for its lattice constants, was done in our DFT code, another plane-wave PAW code.", "dft": "Plane-wave PAW DFT in VASP 6.6.1, with a cutoff of 500 eV, the Γ point alone, Gaussian smearing of 0.01 eV and a dipole correction. Each gas is one molecule in a box, at the same cutoff. The PAW datasets are VASP's Al, C_GW_new, H_GW and N_GW_new, whose projectors are applied in real space on slabs. Structures were converged on r²SCAN+rVV10's own forces, to 0.03 eV/Å unless a doubt says otherwise, by our optimiser, in which a learned potential only chooses the next point. Each energy is then a single point from a fresh start, with its total moment held at a whole number. Where a closed shell on a slab had orbitals that polarise easily, or a narrow gap, a start with opposed moments was tried too, and a triplet if that won, if the gap was narrow or, in r²SCAN+rVV10, if one atom had filled and empty levels close together. A molecule with a small gap was tried at other total moments. Other methods began from r²SCAN+rVV10's moments, and on a slab kept an open shell's total. The lowest state is given, and that search can miss a lower one. The values in HSE06-D3(BJ), rev-vdW-DF2 and RPBE are such single points on r²SCAN+rVV10's structures, and not those methods' own minima or saddles. RPBE has no dispersion term, so can put a state that dispersion binds, as it does a large adsorbed molecule, far too high. Short launches in RPBE start each run, seed its spins, and print the charges of r²SCAN+rVV10's orbitals, which they then hold still. Their energies and forces, of which VASP can warn, aren't used.", "search": "Paths were searched with the potential PET-MAD (PET-MAD-S 1.6, learned from r²SCAN without spin), with D3(BJ) added. From 8 choices of reacting atoms it relaxed 188 poses with the bonds half made, tried to climb from 15 of them to saddles, and drove the bonds from 20 other starts, and found 8 paths, repeats included. The choices were of these sorts: at the grafted Al, with the molecule's hydrogen going straight to the H; at the grafted Al, with the molecule's proton passed on by an NH bonded to three Al; at the grafted Al, with the molecule's proton passed on by an NH₂ bonded to one Al; at the grafted Al, with the molecule's proton passed on by an NH₂ bonded to two Al. A second learned potential made 128 further searches for saddles and relaxed 200 poses of the adsorbed gas. The path that is given began as the second potential's proposal. 4 of the lowest paths were then tried in DFT. The record gives one that runs downhill from the gas if there is one, and otherwise the lowest, preferring those without side reactions. Each saddle has a negative curvature in DFT, and was followed down on both sides. A lower path, or another reaction altogether, may exist. Any barrier between the gas and the path's start wasn't searched for in DFT.", "zero_point_terms": "They are harmonic, from the vibrations of 15 atoms at and around the reacting bonds, with all the others held. Each is for r²SCAN+rVV10's own states, and needn't suit a method whose value is between others. DFT's are from central differences of 0.03 Å, which soften the turning of an X–H, so that a free H₂'s or HF's reads up to about 200i cm⁻¹. "}, "known_errors": ["This sort of step missed our check against measurements. Against 4 measured apparent activation energies, of silanes with silica's OH and of water with Al–CH₃, with zero-point terms added, r²SCAN+rVV10 was off by 0.27 eV on average (31% of their mean size), and too low in 2. On the same structures the error was 0.26 eV (30%) in HSE06-D3(BJ), 0.28 eV (33%) in rev-vdW-DF2, 0.48 eV (56%) in RPBE. Of 5 differences over 0.3 eV between those cases, r²SCAN+rVV10 had the right sign in 3, and was off by 0.45 eV (55%) on average. One reference was measured in supercritical CO₂, and one is our slope through two measured rates. No barrier of a metal precursor, or on a nitride, was checked. As a rough test of energies, one molecule's ligand exchanges in r²SCAN+rVV10 released this share of a whole cycle's measured heat, which includes the film's condensation: 72% for Al₂O₃. These checks, and any counts of repeated searches, are from calculations in our DFT code, another code. On our DFT code's structures for 81 cases, VASP's barriers and energies differed from that code's by a mean 0.016 eV in r²SCAN+rVV10 (1.4% of their mean size), by 0.009 eV or less in HSE06-D3(BJ) and RPBE (under 1%), and by 0.031 eV in rev-vdW-DF2 (3%). In the 38 quickest of 64 cases that were repeated whole, r²SCAN+rVV10's values differed by a median 0.013 eV (1%). But three of those searches ended with another path or site, and had values up to fourfold, or 1.5 eV, apart.", "In 97 random steps of this kind, searched with one potential, a second search with twice the tries found a path more than 0.1 eV lower, or one with no barrier, in 16, where barriers averaged 0.9 eV. Three slower ones hadn't ended, and neither search can find a mechanism that wasn't among its routes.", "In our DFT code, a finer k-mesh moved barriers and reaction energies by under 0.01 eV on average (under 1%), and by 0.17 eV at most.", "Energies are electronic ones, extrapolated to no smearing, with no zero-point, thermal or entropy terms and no spin–orbit coupling. They hold for this slab and coverage, and the slab's size wasn't varied for this case."], "reacting_bonds": {"site_and_mechanism": "at the grafted Al, with the molecule's hydrogen going straight to the H", "bonds_to_form": ["H161–H146", "Al144–N160"], "bonds_to_break": ["N160–H161", "Al144–H146"]}, "outcome": "Two saddles were found on the path.", "values": [{"quantity": "barrier", "definition": "The energy of saddle 2 less that of the adsorbed complex. It's the path's largest rise from a minimum to a later saddle. The path itself starts 0.28 eV above the latter, and no barrier between those two was calculated.", "eV": {"r²SCAN+rVV10": 0.77, "HSE06-D3(BJ)": 0.73, "rev-vdW-DF2": 0.67, "RPBE": 0.44}, "agreement": "The slab's 3 methods with dispersion span 0.10 eV, or 13% of r²SCAN+rVV10's value.", "zero_point_term_to_add_eV": {"r²SCAN+rVV10": -0.06}}, {"quantity": "saddle's energy from the gas", "definition": "The energy of saddle 2 less that of the reactants apart. It's negative where the saddle lies below the gas's level.", "eV": {"r²SCAN+rVV10": 0.29, "HSE06-D3(BJ)": 0.26, "rev-vdW-DF2": 0.26, "RPBE": 0.54}, "agreement": "The slab's 3 methods with dispersion agree on the sign, and span 0.03 eV, or 10% of r²SCAN+rVV10's value. RPBE, without dispersion, has the same sign as r²SCAN+rVV10.", "zero_point_term_to_add_eV": {"r²SCAN+rVV10": 0.03}}, {"quantity": "reverse barrier", "definition": "The energy of saddle 2 less that of the path's end. It's the largest such rise on the way back from the path's end.", "eV": {"r²SCAN+rVV10": 1.06, "HSE06-D3(BJ)": 0.97, "rev-vdW-DF2": 1.01, "RPBE": 0.99}, "agreement": "The slab's 3 methods with dispersion span 0.09 eV, or 8% of r²SCAN+rVV10's value.", "zero_point_term_to_add_eV": {"r²SCAN+rVV10": 0.13}}, {"quantity": "largest rise", "definition": "Each method's own largest rise from one state to a later one, between the reactants and the products, among the states that it calculated. In r²SCAN+rVV10 it's from the adsorbed complex to saddle 2.", "eV": {"r²SCAN+rVV10": 0.77, "HSE06-D3(BJ)": 0.73, "rev-vdW-DF2": 0.67, "RPBE": 0.62}, "agreement": "The slab's 3 methods with dispersion span 0.10 eV, or 13% of r²SCAN+rVV10's value.", "zero_point_term_to_add_eV": {"r²SCAN+rVV10": -0.06}}, {"quantity": "adsorption energy", "definition": "The energy of the adsorbed complex less that of the reactants apart. It's negative where the gas binds, before it reacts. Only places near the reacting sites were searched.", "eV": {"r²SCAN+rVV10": -0.48, "HSE06-D3(BJ)": -0.47, "rev-vdW-DF2": -0.41, "RPBE": 0.1}, "agreement": "The slab's 3 methods with dispersion agree on the sign, and span 0.07 eV, or 15% of r²SCAN+rVV10's value. RPBE, without dispersion, has the opposite sign to r²SCAN+rVV10.", "zero_point_term_to_add_eV": {"r²SCAN+rVV10": 0.08}}, {"quantity": "reaction energy", "definition": "The energy of the products apart less that of the reactants apart. It's negative where the step releases energy. The surface after was relaxed from this path's end, and may not be in its lowest form.", "eV": {"r²SCAN+rVV10": -0.68, "HSE06-D3(BJ)": -0.6, "rev-vdW-DF2": -0.66, "RPBE": -0.49}, "agreement": "The slab's 3 methods with dispersion agree on the sign, and span 0.08 eV, or 12% of r²SCAN+rVV10's value. RPBE, without dispersion, has the same sign as r²SCAN+rVV10.", "zero_point_term_to_add_eV": {"r²SCAN+rVV10": -0.16}}, {"quantity": "reaction energy before anything leaves", "definition": "The energy of the path's end less that of the reactants apart.", "eV": {"r²SCAN+rVV10": -0.77, "HSE06-D3(BJ)": -0.71, "rev-vdW-DF2": -0.74, "RPBE": -0.45}, "agreement": "The slab's 3 methods with dispersion agree on the sign, and span 0.06 eV, or 8% of r²SCAN+rVV10's value. RPBE, without dispersion, has the same sign as r²SCAN+rVV10.", "zero_point_term_to_add_eV": {"r²SCAN+rVV10": -0.1}}, {"quantity": "desorption energy of what leaves", "definition": "The energy of the products apart less that of the path's end. It includes the surface's relaxation afterwards, and no barrier to it was searched for.", "eV": {"r²SCAN+rVV10": 0.09, "HSE06-D3(BJ)": 0.1, "rev-vdW-DF2": 0.08, "RPBE": -0.04}, "agreement": "The slab's 3 methods with dispersion agree on the sign, and span 0.02 eV. RPBE, without dispersion, has the opposite sign to r²SCAN+rVV10.", "zero_point_term_to_add_eV": {"r²SCAN+rVV10": -0.06}}], "rate_constants": {"about": "log₁₀ of rates in s⁻¹ over one saddle at one site, by harmonic transition-state theory. Each takes its method's energies, and r²SCAN+rVV10's quantum vibrations of the atoms that the zero-point terms cover, with those under 50 cm⁻¹ raised to that. The spread is that of the methods with dispersion. It isn't the whole error, since tunnelling, other paths, anharmonic motion and the other atoms' entropy are left out. None is given where a barrier is too low for the theory, or from a molecule that the method binds by under 3kT. They haven't been checked against measurements, and aren't rates of growth or etching.", "tables": [{"of": "From the gas over saddle 2. It's for a free site and an ideal gas at 1 Torr, and holds while adsorbed molecules mostly desorb again. None is given where they would mostly fill the site.", "rates": [{"celsius": 100, "log10_per_second": {"r²SCAN+rVV10": -2.2, "HSE06-D3(BJ)": -1.7, "rev-vdW-DF2": -1.8, "RPBE": -5.5}, "spread_in_decades": 0.5}, {"celsius": 200, "log10_per_second": {"r²SCAN+rVV10": -1.3, "HSE06-D3(BJ)": -1.0, "rev-vdW-DF2": -1.0, "RPBE": -4.0}, "spread_in_decades": 0.3}, {"celsius": 300, "log10_per_second": {"r²SCAN+rVV10": -0.8, "HSE06-D3(BJ)": -0.5, "rev-vdW-DF2": -0.5, "RPBE": -2.9}, "spread_in_decades": 0.3}, {"celsius": 400, "log10_per_second": {"r²SCAN+rVV10": -0.3, "HSE06-D3(BJ)": -0.1, "rev-vdW-DF2": -0.1, "RPBE": -2.2}, "spread_in_decades": 0.2}]}, {"of": "From the adsorbed complex over saddle 2. The molecule can desorb instead, so this doesn't rank gases by how readily they react.", "rates": [{"celsius": 100, "log10_per_second": {"r²SCAN+rVV10": 2.4, "HSE06-D3(BJ)": 2.9, "rev-vdW-DF2": 3.8, "RPBE": null}, "spread_in_decades": 1.4}, {"celsius": 200, "log10_per_second": {"r²SCAN+rVV10": 4.4, "HSE06-D3(BJ)": 4.8, "rev-vdW-DF2": 5.5, "RPBE": null}, "spread_in_decades": 1.1}, {"celsius": 300, "log10_per_second": {"r²SCAN+rVV10": 5.7, "HSE06-D3(BJ)": 6.1, "rev-vdW-DF2": 6.6, "RPBE": null}, "spread_in_decades": 0.9}, {"celsius": 400, "log10_per_second": {"r²SCAN+rVV10": 6.7, "HSE06-D3(BJ)": 6.9, "rev-vdW-DF2": 7.4, "RPBE": null}, "spread_in_decades": 0.7}]}]}, "notes": ["N160–H161 parted between intermediate 2 and the path's end, along a rough scan that rose by 0.01 eV at most and stayed below the highest saddle.", "Where two minima follow each other on the path, the saddle between them wasn't located. They can differ in conformation or in bonding.", "A separate search over sites and conformers found no product of this equation alone that lies more than 0.05 eV below this path's.", "HSE06-D3(BJ)'s exact exchange is on VASP's coarser grid (PRECFOCK = Fast). "], "states": {"about": "All of these are r²SCAN+rVV10's, unless a key names another method. An atom's number is its place in the cell, and a bonded neighbour is any atom within about 1.3 times the sum of the covalent radii, which at a saddle can be a mere contact. Energies count from the surface before the step, with any arriving gas far away. An imaginary wavenumber is from DFT's curvature along a direction that the optimiser's model gave, so its size is roughly a lower limit. Stiff vibrations are the harmonic ones above 1300 cm⁻¹, of the atoms around the reacting bonds alone. A slab's gap and edges are those of the whole thin slab at its k-points, surface states and underside included, so they aren't the material's own. Where a molecule has no bound empty level, its LUMO is a state of its box. The dipole is the whole cell's, and is positive where its positive end is on top. Bader's charges are from VASP's smooth valence density, in basins that critic2 found, and in tests lay up to 0.23 e from those of our DFT code (about 6% of Si's, and 10% of H's). ", "in_order": [{"state": "the surface before the step", "is": "a minimum", "lengths_Å": {"Al144–H146": 1.66}, "stiff_vibrations_per_cm": [1506, 1555, 1597, 1603, 3330, 3411, 3415, 3494], "bonded_neighbours_Å": {"Al144": "H145 1.66, H146 1.66, N94 1.99, N103 2.07, N105 2.23, N148 2.42", "H146": "Al144 1.66"}, "bader_charges_e": {"Al144": 2.37, "H146": -0.73}, "gap_eV": {"r²SCAN+rVV10": 4.06, "HSE06-D3(BJ)": 4.59}, "band_edges_from_the_vacuum_eV": {"r²SCAN+rVV10": {"highest_filled": -4.68, "lowest_empty": -0.62}, "HSE06-D3(BJ)": {"highest_filled": -5.28, "lowest_empty": -0.69}}, "dipole_e_Å": 0.31}, {"state": "the arriving gas", "is": "a molecule of NH₃", "lengths_Å": {"N160–H161": 1.01}, "stiff_vibrations_per_cm": [1663, 1665, 3449, 3570, 3574], "bonded_neighbours_Å": {"N160": "H162 1.01, H161 1.01, H163 1.01", "H161": "N160 1.01"}, "bader_charges_e": {"N160": -1.23, "H161": 0.41}, "homo_lumo_gap_eV": {"r²SCAN+rVV10": 6.21, "HSE06-D3(BJ)": 6.75}}, {"state": "the adsorbed complex", "is": "a minimum off the path, the lowest that was found with the gas whole, which may lie at another site", "energy_eV": -0.48, "lengths_Å": {"N160–H161": 1.03, "H161–N111": 2.14, "H163–N108": 2.21}, "bonded_neighbours_Å": {"N108": "H109 1.01, H110 1.02, Al89 1.84", "N111": "H112 1.02, H113 1.02, Al90 1.85", "N160": "H162 1.02, H163 1.02, H161 1.03", "H161": "N160 1.03", "H163": "N160 1.02"}, "bader_charges_e": {"N108": -1.63, "N111": -1.63, "N160": -1.33, "H161": 0.45, "H163": 0.43, "sum over the atoms from the gas": -0.04}, "gap_eV": {"r²SCAN+rVV10": 3.97, "HSE06-D3(BJ)": 4.44}, "dipole_e_Å": 0.36}, {"state": "the path's start", "is": "a minimum", "energy_eV": -0.19, "lengths_Å": {"H161–H146": 2.21, "Al144–N160": 4.31, "N160–H161": 1.02, "Al144–H146": 1.63}, "other_bonds_since_the_reactants": "Al144–N148 parted"}, {"state": "saddle 1", "is": "a saddle", "energy_eV": -0.12, "lengths_Å": {"H161–H146": 2.19, "Al144–N160": 3.15, "N160–H161": 1.01, "Al144–H146": 1.64}, "angles_deg": {"N160–H161–H146": 120, "Al144–H146–H161": 103, "H161–N160–Al144": 73, "H146–Al144–N160": 63}, "bonded_neighbours_Å": {"Al144": "H145 1.63, H146 1.64, N94 1.95, N103 2.07, N105 2.22", "H146": "Al144 1.64", "N160": "H162 1.01, H161 1.01, H163 1.02", "H161": "N160 1.01"}, "bader_charges_e": {"Al144": 2.34, "H146": -0.73, "N160": -1.3, "H161": 0.42}, "gap_eV": {"r²SCAN+rVV10": 4.19, "HSE06-D3(BJ)": 4.93}, "dipole_e_Å": 0.07, "other_bonds_since_the_reactants": "Al144–N148 parted"}, {"state": "intermediate 1", "is": "a minimum", "energy_eV": -0.33, "lengths_Å": {"H161–H146": 2.47, "Al144–N160": 2.16, "N160–H161": 1.01, "Al144–H146": 1.69}, "other_bonds_since_the_reactants": "Al144–N148 parted"}, {"state": "saddle 2", "is": "a saddle", "energy_eV": 0.29, "lengths_Å": {"H161–H146": 1.5, "Al144–N160": 2.01, "N160–H161": 1.06, "Al144–H146": 2.79}, "angles_deg": {"N160–H161–H146": 147, "Al144–H146–H161": 58, "H161–N160–Al144": 96, "H146–Al144–N160": 59}, "imaginary_wavenumber_per_cm": 235, "bonded_neighbours_Å": {"Al144": "H145 1.63, N94 1.96, N160 2.01, N103 2.02, N105 2.09", "H146": "none", "N160": "H162 1.01, H163 1.02, H161 1.06, Al144 2.01", "H161": "N160 1.06"}, "bader_charges_e": {"Al144": 2.4, "H146": -0.61, "N160": -1.46, "H161": 0.49}, "gap_eV": {"r²SCAN+rVV10": 3.51, "HSE06-D3(BJ)": 3.78}, "dipole_e_Å": 0.28, "other_bonds_since_the_reactants": "Al144–N148 parted"}, {"state": "intermediate 2", "is": "a minimum", "energy_eV": 0.11, "lengths_Å": {"H161–H146": 1.4, "Al144–N160": 1.96, "N160–H161": 1.1, "Al144–H146": 3.8}, "other_bonds_since_the_reactants": "Al144–N148 parted"}, {"state": "the path's end", "is": "a minimum", "energy_eV": -0.77, "lengths_Å": {"H161–H146": 0.75, "Al144–N160": 1.86, "N160–H161": 2.94, "Al144–H146": 5.37}, "bonded_neighbours_Å": {"Al144": "H145 1.64, N160 1.86, N94 1.95, N103 2.07, N105 2.24", "H146": "H161 0.75", "N160": "H162 1.01, H163 1.02, Al144 1.86", "H161": "H146 0.75"}, "bader_charges_e": {"Al144": 2.39, "H146": -0.02, "N160": -1.54, "H161": 0.01}, "gap_eV": {"r²SCAN+rVV10": 4.05, "HSE06-D3(BJ)": 4.82}, "dipole_e_Å": 0.07, "other_bonds_since_the_reactants": "Al144–N148 parted"}, {"state": "the surface after the step", "is": "a minimum", "lengths_Å": {"Al144–N160": 1.85}, "bonded_neighbours_Å": {"Al144": "H145 1.64, N160 1.85, N94 1.95, N103 2.07, N105 2.23", "N160": "H162 1.01, H163 1.02, Al144 1.85"}, "bader_charges_e": {"Al144": 2.39, "N160": -1.54}, "gap_eV": {"r²SCAN+rVV10": 4.05, "HSE06-D3(BJ)": 4.8}, "band_edges_from_the_vacuum_eV": {"r²SCAN+rVV10": {"highest_filled": -5.01, "lowest_empty": -0.95}, "HSE06-D3(BJ)": {"highest_filled": -5.66, "lowest_empty": -0.86}}, "dipole_e_Å": 0.07, "other_bonds_since_the_reactants": "Al144–N148 parted"}, {"state": "the leaving gas", "is": "a molecule of H₂", "lengths_Å": {"H161–H146": 0.74}, "stiff_vibrations_per_cm": [4392], "bonded_neighbours_Å": {"H146": "H161 0.74", "H161": "H146 0.74"}, "bader_charges_e": {"H146": 0.0, "H161": 0.0}, "homo_lumo_gap_eV": {"r²SCAN+rVV10": 10.85, "HSE06-D3(BJ)": 11.46}}]}, "structures": {"about": "Positions in Å of the reacting groups and the atoms that hold them, with the vacuum along +z. The slab is periodic in its plane, so two bonded atoms may be printed a cell apart. The minima and saddles are r²SCAN+rVV10's.", "the path's start": "N94 2.04 6.07 17.43; N103 0.98 8.10 19.26; N105 3.01 4.31 19.29; Al144 1.96 6.27 19.35; H145 3.28 6.93 20.05; H146 0.69 5.52 20.05; N160 -0.93 6.01 22.54; H161 -0.34 5.38 22.00; H162 -1.88 5.66 22.44; H163 -0.90 6.90 22.04", "saddle 1": "N94 2.04 6.07 17.42; N103 0.96 8.09 19.26; N105 2.98 4.31 19.30; Al144 1.95 6.27 19.35; H145 3.32 6.94 19.92; H146 0.61 5.48 19.91; N160 1.21 6.73 22.38; H161 0.63 5.97 22.04; H162 1.26 6.64 23.39; H163 0.71 7.60 22.17", "saddle 2": "N94 2.03 6.09 17.44; N103 0.93 7.99 19.23; N105 2.86 4.41 19.36; Al144 2.10 6.36 19.38; H145 3.52 7.08 19.74; H146 -0.29 5.03 19.97; N160 1.44 6.19 21.28; H161 0.56 5.65 21.04; H162 2.02 5.68 21.93; H163 1.20 7.11 21.66", "the path's end": "N94 2.03 6.07 17.46; N103 1.02 8.12 19.25; N105 2.99 4.30 19.31; Al144 2.01 6.31 19.39; H145 3.41 6.97 19.92; H146 -2.50 3.96 21.10; N160 0.72 5.59 20.51; H161 -1.77 4.11 21.02; H162 1.02 4.83 21.11; H163 0.22 6.25 21.10"}, "notes_on_the_results": {"doubts": ["On the surface after the step, a further molecule has come loose."]}, "run_times": ["search for the lowest product with the learned potential PET-MAD and D3(BJ), 2 runs (161 to 163 atoms): 861 to 1,083 s each on 16 vCPUs (AMD EPYC).", "first guesses at the step's saddles with the learned potential PET-MAD and D3(BJ), 2 runs (161 to 163 atoms): 521 to 761 s each on 16 vCPUs (AMD EPYC).", "relaxations with a learned potential, and not DFT, 3 runs (159 to 163 atoms): 47 to 72 s each on one shared H100.", "checks of the proposed structures with the learned potential PET-MAD and D3(BJ), 3 runs (161 to 163 atoms): 54 to 450 s each on 8 vCPUs (AMD EPYC).", "r²SCAN+rVV10 relaxation in VASP, with the learned potential PET-MAD choosing the steps, 17 runs (144 to 163 atoms): 305 to 1,019 s each on 32 vCPUs (AMD EPYC, Intel Xeon).", "r²SCAN+rVV10 single point in VASP, after a rough start in RPBE, 23 runs (144 to 163 atoms): 189 to 1,029 s each on 32 vCPUs (AMD EPYC, Intel Xeon).", "r²SCAN+rVV10 relaxation of a molecule in VASP, with the learned potential PET-MAD choosing the steps, 3 runs (2 to 17 atoms): 52 to 1,296 s each on 8 vCPUs (AMD EPYC).", "r²SCAN+rVV10 single point of a molecule in VASP, after a rough start in RPBE, 3 runs (2 to 17 atoms): 95 to 135 s each on 8 vCPUs (AMD EPYC).", "relaxations with the learned potential PET-MAD and D3(BJ), 2 runs (159 to 161 atoms): 223 to 298 s each on 16 vCPUs (AMD EPYC).", "search for the step's paths with the learned potential PET-MAD and D3(BJ) (163 atoms): 13,427 s on 16 vCPUs (AMD EPYC).", "searches for saddles and their ends with a learned potential, and not DFT, 3 runs (163 atoms): 16 to 823 s each on one shared H100.", "turning groups about their bonds, with no energies: 3 s on 4 vCPUs (Intel Xeon).", "r²SCAN+rVV10 search for saddles and their ends in VASP, with the learned potential PET-MAD choosing the steps (163 atoms): 9,269 s on 32 vCPUs (AMD EPYC).", "rev-vdW-DF2 single point of a molecule in VASP, after a rough start in RPBE, 2 runs (2 to 4 atoms): 30 to 33 s each on 8 vCPUs (Intel Xeon).", "RPBE single point of a molecule in VASP, after a rough start in RPBE, 2 runs (2 to 4 atoms): 15 to 21 s each on 8 vCPUs (AMD EPYC, Intel Xeon).", "HSE06-D3(BJ) single point of a molecule in VASP, after a rough start in RPBE, 2 runs (2 to 4 atoms): 26 to 27 s each on 8 vCPUs (AMD EPYC, Intel Xeon).", "rev-vdW-DF2 single point in VASP, after a rough start in RPBE, 6 runs (159 to 163 atoms): 158 to 260 s each on 16 vCPUs (AMD EPYC, Intel Xeon).", "RPBE single point in VASP, after a rough start in RPBE, 6 runs (159 to 163 atoms): 138 to 325 s each on 16 vCPUs (AMD EPYC, Intel Xeon).", "HSE06-D3(BJ) single point in VASP, after a rough start in RPBE, 6 runs (159 to 163 atoms): 402 to 722 s each on 32 vCPUs (AMD EPYC).", "r²SCAN+rVV10 force constants by finite differences in VASP, 6 runs (159 to 163 atoms): 4,197 to 5,224 s each on 32 vCPUs (AMD EPYC, Intel Xeon).", "r²SCAN+rVV10 force constants by finite differences in VASP, 2 runs (2 to 4 atoms): 304 to 578 s each on 8 vCPUs (AMD EPYC, Intel Xeon)."]}